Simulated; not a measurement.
{"formula": "Y2CuAuSn2", "space_group": "Pm", "property": "electric field gradients and quadrupole couplings", "method": {"name": "r²SCAN", "program": "dft", "known_error": "These runs use's own PAW data, which differ from the ground state's."}, "notes": ["The gradients are for atoms at rest. Vzz is the tensor's principal value of largest size. A coupling is the size of eQVzz/h, for the isotope's tabulated quadrupole moment Q (Stone, IAEA, INDC(NDS)-0833, 2021). A site's number counts its element's sites in the structure's order.", "Spin–orbit coupling is left out, which can move the gradients at and beside Au and Sn. In our tests it moved some heavy elements' by next to nothing, and Bi's in Bi₂Se₃ by over half."], "caution": "Some of these results are doubtful; see the notes after them.", "structure": {"cell": {"a": 8.069, "b": 4.651, "c": 15.425, "beta": 99.89}, "sites": [["Y", "1a", 0, 0, 0], ["Y", "1a", 0.2437, 0, 0.7508], ["Y", "1a", 0.4926, 0, 0.5022], ["Y", "1a", 0.7469, 0, 0.2444], ["Y", "1b", 0.0038, 0.5, 0.5031], ["Y", "1b", 0.2458, 0.5, 0.2445], ["Y", "1b", 0.5001, 0.5, 0.0029], ["Y", "1b", 0.7564, 0.5, 0.7543], ["Cu", "1a", 0.1847, 0, 0.5647], ["Cu", "1a", 0.687, 0, 0.0598], ["Cu", "1a", 0.9375, 0, 0.8147], ["Cu", "1b", 0.185, 0.5, 0.0598], ["Au", "1a", 0.4351, 0, 0.3119], ["Au", "1b", 0.4374, 0.5, 0.814], ["Au", "1b", 0.6865, 0.5, 0.5647], ["Au", "1b", 0.9357, 0.5, 0.3123], ["Sn", "1a", 0.1237, 0, 0.3792], ["Sn", "1a", 0.3714, 0, 0.1193], ["Sn", "1a", 0.6329, 0, 0.8787], ["Sn", "1a", 0.8815, 0, 0.6298], ["Sn", "1b", 0.1191, 0.5, 0.8779], ["Sn", "1b", 0.3661, 0.5, 0.625], ["Sn", "1b", 0.6233, 0.5, 0.3751], ["Sn", "1b", 0.8727, 0.5, 0.1193]], "relaxed_in": "r²SCAN", "starting_structure": "a calculated one from the Open Quantum Materials Database"}, "values": {"sites": {"Y1": {"Vzz_1e21_V_per_m2": 0.17, "asymmetry": 0.82}, "Y2": {"Vzz_1e21_V_per_m2": 1.87, "asymmetry": 0.76}, "Y3": {"Vzz_1e21_V_per_m2": 1.43, "asymmetry": 0.42}, "Y4": {"Vzz_1e21_V_per_m2": 1.24, "asymmetry": 0.27}, "Y5": {"Vzz_1e21_V_per_m2": 1.68, "asymmetry": 0.81}, "Y6": {"Vzz_1e21_V_per_m2": 1.38, "asymmetry": 0.22}, "Y7": {"Vzz_1e21_V_per_m2": -1.73, "asymmetry": 0.07}, "Y8": {"Vzz_1e21_V_per_m2": -1.67, "asymmetry": 0.89}, "Cu1": {"Vzz_1e21_V_per_m2": -0.19, "asymmetry": 0.58, "isotope": "63Cu", "quadrupole_coupling_size_MHz": 1.01, "highest_NQR_line_MHz": 0.533}, "Cu2": {"Vzz_1e21_V_per_m2": -0.84, "asymmetry": 0.28, "isotope": "63Cu", "quadrupole_coupling_size_MHz": 4.48, "highest_NQR_line_MHz": 2.27}, "Cu3": {"Vzz_1e21_V_per_m2": -0.31, "asymmetry": 0.58, "isotope": "63Cu", "quadrupole_coupling_size_MHz": 1.66, "highest_NQR_line_MHz": 0.873}, "Cu4": {"Vzz_1e21_V_per_m2": -0.66, "asymmetry": 0.21, "isotope": "63Cu", "quadrupole_coupling_size_MHz": 3.53, "highest_NQR_line_MHz": 1.78}, "Au1": {"Vzz_1e21_V_per_m2": 4.9, "asymmetry": 0.43, "Vzz_axis": "along its bonds to Sn and Y", "isotope": "197Au", "quadrupole_coupling_size_MHz": 64.9, "highest_NQR_line_MHz": 33.4}, "Au2": {"Vzz_1e21_V_per_m2": 1.45, "asymmetry": 0.97, "isotope": "197Au", "quadrupole_coupling_size_MHz": 19.2, "highest_NQR_line_MHz": 11.0}, "Au3": {"Vzz_1e21_V_per_m2": -1.04, "asymmetry": 0.47, "Vzz_axis": "at 62° to its shortest bond (to Y)", "isotope": "197Au", "quadrupole_coupling_size_MHz": 13.7, "highest_NQR_line_MHz": 7.12}, "Au4": {"Vzz_1e21_V_per_m2": 4.19, "asymmetry": 0.44, "Vzz_axis": "along its bonds to Sn and Y", "isotope": "197Au", "quadrupole_coupling_size_MHz": 55.4, "highest_NQR_line_MHz": 28.6}, "Sn1": {"Vzz_1e21_V_per_m2": -1.97, "asymmetry": 0.21}, "Sn2": {"Vzz_1e21_V_per_m2": 3.02, "asymmetry": 0.36}, "Sn3": {"Vzz_1e21_V_per_m2": -3.78, "asymmetry": 0.5}, "Sn4": {"Vzz_1e21_V_per_m2": -2.41, "asymmetry": 0.85}, "Sn5": {"Vzz_1e21_V_per_m2": 3.22, "asymmetry": 0.78}, "Sn6": {"Vzz_1e21_V_per_m2": -2.47, "asymmetry": 0.43}, "Sn7": {"Vzz_1e21_V_per_m2": 0.78, "asymmetry": 0.25}, "Sn8": {"Vzz_1e21_V_per_m2": 3.84, "asymmetry": 0.19}}}, "ground_state": {"method": "r²SCAN", "program": "dft", "energy_above_hull_meV_per_atom": 9, "magnetic_order": "none"}, "notes_on_the_results": {"notes": ["At Au2, a coarser mesh of k-points changes the gradient by 7%.", "At Au3, a coarser mesh of k-points changes the gradient by 9%.", "By Löwdin's projections in the DFT code, Au1's d orbitals hold 9.53 electrons, and dxy + dx²−y² − (dxz + dyz)/2 − dz² is 0.00, with z along the axis of Vzz; Au2's d orbitals hold 9.54 electrons, and dxy + dx²−y² − (dxz + dyz)/2 − dz² is 0.00, with z along the axis of Vzz; Au4's d orbitals hold 9.53 electrons, and dxy + dx²−y² − (dxz + dyz)/2 − dz² is 0.00, with z along the axis of Vzz. These counts move charge from anions to cations, so they compare only between sites with like neighbours, and to about 0.03 electron. A positive imbalance makes Vzz more positive, but uneven p orbitals, which aren't counted, often outweigh it.", "The gradient at Au1, Au2, Au3 and Au4 is less sure than the known error says. Those of linear gold(I) were 11 to 38% too small, and those of square-planar gold(III) up to 1.9 mm/s off, most of all where the measured one is near zero.", "At Y1, Y2, Y3, Y4, Y5, Y6, Y7, Y8, Cu1, Cu2, Cu3, Cu4, Sn1, Sn2, Sn3, Sn4, Sn5, Sn6, Sn7 and Sn8, a coarser mesh of k-points may change the gradient by up to a quarter, or by 0.04 × 10²¹ V/m² where it is small.", "Where the asymmetry is near 1, Vzz's sign and axis say little."]}, "run_times": {"this_property": ["r²SCAN single point with electric field gradients (24 atoms, 336 k-points): 3.1 min on 16 vCPUs (Intel Xeon).", "r²SCAN single point with electric field gradients on a coarser k-mesh as a check (24 atoms, 162 k-points): 2.0 min on 16 vCPUs (Intel Xeon).", "r²SCAN single point (24 atoms, 162 k-points): 2.4 min on 16 vCPUs (Intel Xeon).", "Together these used 2.0 vCPU-hours."]}}